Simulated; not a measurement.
{"formula": "La3MnGaSe7", "space_group": "P6_3", "property": "electronic permittivity and Born charges", "method": {"name": "HSE06 perturbation theory, with the ions held, on the structure from r²SCAN+rVV10, in its magnetic order", "program": "dft", "known_error": "In our tests of HSE06 on 15 magnetic insulators, beside four in which it gave no value or didn't finish, the electronic permittivity was typically 6% from the measured one, and no crystal's mean error was much over 10%, except in two compounds of Eu, whose values were 20 and 51% too high."}, "notes": ["The indices and the reflectance, at normal incidence, hold well below the gap and above the vibrations, and the polarisability is by Clausius and Mossotti's relation. A single permittivity is a mean over directions, and the single index and the reflectance follow from the mean electronic permittivity. The principal indices are listed lowest first, and the birefringence is their spread.", "Tensors have x along a and y in the plane of a and b, and a Born tensor is that of the atom at its site's listed position, with a row for each direction of the field. An element's sites are numbered in the structure's order.", "The structure's stability wasn't tested in HSE06.", "The remaining notes are on the crystal's structure and ground state.", "Without a U, the gap in r²SCAN+rVV10 of a compound with moments on an open d shell can be several times too narrow.", "r²SCAN+rVV10 can choose the wrong magnetic order, or give one to a crystal that really has none."], "caution": "Some of these results are doubtful; see the notes after them.", "values": {"electronic_permittivity": 7.42, "refractive_index": 2.72, "principal_refractive_indices": [2.715, 2.715, 2.744], "birefringence": 0.028, "reflectance_below_the_gap": 0.214, "electronic_polarisability_Å3_per_formula_unit": 50.0, "electronic_permittivity_tensor": [[7.37, 0, 0], [0, 7.37, 0], [0, 0, 7.53]], "born_charges_e": [{"site": "La", "mean": 4.25, "tensor": [[3.73, -0.17, 0.31], [-0.06, 5.19, 0.59], [0.21, 0.04, 3.83]]}, {"site": "Mn", "mean": 2.29, "tensor": [[2.03, -0.05, 0], [0.05, 2.03, 0], [0, 0, 2.82]]}, {"site": "Ga", "mean": 2.59, "tensor": [[2.39, 0.09, 0], [-0.09, 2.39, 0], [0, 0, 2.98]]}, {"site": "Se1", "mean": -2.43, "tensor": [[-2.26, -0.03, 0], [0.03, -2.26, 0], [0, 0, -2.79]]}, {"site": "Se2", "mean": -2.38, "tensor": [[-2.75, 0.25, 0.3], [0.29, -2.48, -0.14], [0.4, -0.13, -1.92]]}, {"site": "Se3", "mean": -2.68, "tensor": [[-2.9, -0.03, 0.09], [-0.16, -2.24, -0.26], [0.01, -0.2, -2.92]]}]}, "structure": {"cell": {"a": 10.582, "c": 6.333}, "sites": [["La", "6c", 0.1472, 0.3749, 0], ["Mn", "2a", 0, 0, 0.2834], ["Ga", "2b", "1/3", "2/3", 0.4138], ["Se", "2b", "1/3", "2/3", 0.7867], ["Se", "6c", 0.0923, 0.5734, 0.2699], ["Se", "6c", 0.0955, 0.2395, 0.5421]], "relaxed_in": "r²SCAN+rVV10", "starting_structure": "a measured one from the Crystallography Open Database"}, "ground_state": {"method": "r²SCAN+rVV10", "program": "dft", "energy_above_hull_meV_per_atom": 0, "magnetic_order": "antiferromagnetic"}, "notes_on_the_results": {"notes": ["The field's k-mesh was a little too coarse. So HSE06's response is corrected by half of the change that PBEsol+U shows from that mesh to a converged one, since HSE06's electronic permittivity changed by about that share in our tests. Uncorrected, the mean electronic permittivity is 7.27."]}, "run_times": {"this_property": ["HSE06 single point (24 atoms, 12 k-points, spin-polarised): 2.2 min on 16 vCPUs (AMD EPYC).", "HSE06 DFPT permittivity and Born charges with their ground state (24 atoms, 12 k-points, spin-polarised): 61 min on 32 vCPUs (AMD EPYC).", "PBEsol+U single point (24 atoms, 36 k-points, spin-polarised): 77 s on 4 vCPUs (AMD EPYC).", "PBEsol+U single point (24 atoms, 96 k-points, spin-polarised): 45 s on 16 vCPUs (AMD EPYC).", "PBEsol+U single point with band energies, 4 runs (24 atoms, 96 k-points, spin-polarised): from 66 s (bands at 21 k-points) to 2.2 min (bands at 47 k-points) on 16 vCPUs (AMD EPYC), summing to 6.9 min.", "PBEsol+U DFPT permittivity and Born charges with their ground state (24 atoms, 12 k-points, spin-polarised): 3.4 min on 16 vCPUs (AMD EPYC).", "PBEsol+U DFPT permittivity and Born charges with their ground state (24 atoms, 45 k-points, 288-point k-mesh for the field's response in a reduced basis, spin-polarised): 13 min on 32 vCPUs (AMD EPYC).", "Together these used 43 vCPU-hours."]}}